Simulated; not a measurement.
{"formula": "RbMnNpO6", "space_group": "P312", "property": "Bader charges", "method": {"name": "r²SCAN+U (U = 1.7 eV on Mn and 1 eV on Np), with Bader's analysis of the density", "program": "our DFT code", "known_error": "In our tests on over 100 crystals, our DFT code's and VASP's mean charges of an element differed by 0.01 e in the median, and by about 0.3 e at most, in perchlorates, where our DFT code's match a calculation with all the electrons."}, "notes": ["A Bader charge is not an oxidation state: in a salt it's usually smaller, and in an alloy it also counts how the atoms share the space.", "Our own script averages the atoms' charges, and gives any maximum of the density on a bond between two like atoms of a non-metal or metalloid to those atoms.", "The values leave out spin–orbit coupling.", "The remaining notes are on the crystal's structure and ground state.", "In our tests on oxides, the gap in r²SCAN with a U missed measured ones by 0.5 eV on average, and was about as often too wide as too narrow.", "With spin–orbit coupling a gap in r²SCAN+U is usually too narrow, so it needn't be nearer the real one than the gap without.", "r²SCAN+U can choose the wrong magnetic order, or give one to a crystal that really has none."], "caution": "The crystal's structure or ground state is in some doubt; see the notes after the results.", "structure": {"cell": {"a": 5.249, "c": 6.304}, "sites": [["Rb", "1a", 0, 0, 0], ["Mn", "1d", "1/3", "2/3", 0.5], ["Np", "1f", "2/3", "1/3", 0.5], ["O", "6l", 0.0151, 0.385, 0.6678]], "relaxed_in": "r²SCAN+U (U = 1.7 eV on Mn and 1 eV on Np)", "starting_structure": "a calculated one from the Alexandria database"}, "values": {"mean_charges_e": {"Rb": 0.91, "Mn": 1.98, "Np": 2.91, "O": -0.97}, "mean_basin_volumes_Å3": {"Rb": 27.1, "Mn": 6.8, "Np": 13.6, "O": 15.6}}, "ground_state": {"method": "r²SCAN+U", "program": "our DFT code", "energy_above_hull_meV_per_atom": 125, "magnetic_order": "ferromagnetic", "kind_of_order_is_decided_in_this_method": false}, "notes_on_the_results": {"notes": ["The basins leave out 6% of the cell, where the density is under 0.001 electrons per bohr³.", "The remaining notes are on the crystal's structure and ground state.", "The magnetic order is undecided, since the lowest states are too close to rank with confidence."]}, "run_times": {"this_property": ["Our DFT code, r²SCAN+U single point with Bader charges (9 atoms, 294 k-points, spin-polarised): 75 s on 4 vCPUs (Intel Xeon)."]}}